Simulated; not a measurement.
{"formula": "Sc3ZrSn2N2", "space_group": "P3m1", "property": "optical response and colour of a metal", "method": {"name": "r²SCAN", "program": "dft", "known_error": "In our tests on 21 metals, its reflectance near 633 nm missed the measured one by 4 percentage points in the median, but by 19 to 28 in copper, TiN and AuAl₂, and in an earlier test by 38 in VN."}, "notes": ["The spectrum is that of independent particles, without local fields or spin–orbit coupling. The free electrons' damping isn't calculated, but taken as 0.1 eV. The transitions between bands are smeared by 0.1 eV, and their lifetimes, which would smooth peaks and dips, are left out.", "A reflectance is a flat surface's at normal incidence, and the colour is that of its mirror reflection in daylight. They and ε are means over polarisations. The film is free-standing and has that mean ε, and the sunlight is AM1.5G. The sphere is far smaller than the wavelength, and a value for a range is a mean over photon energy. The dip is the lowest clear local minimum from 390 to 750 nm, and its place is only rough.", "The lowest plasmon is taken as the first energy at which ε₁ rises through zero with an ε₂ under 2, or under 5 if that zero is sharp. The strongest peak of energy loss can lie far higher. Over 8 eV ε₁ often grazes zero, so the plasmon can be many eV wide, and another zero could have counted. Its energy hasn't been tested against measurement."], "structure": {"cell": {"a": 3.29, "c": 14.508}, "sites": [["Sc", "1a", 0, 0, 0], ["Sc", "1a", 0, 0, 0.3354], ["Sc", "1b", "1/3", "2/3", 0.4985], ["Zr", "1b", "1/3", "2/3", 0.832], ["Sn", "1a", 0, 0, 0.6647], ["Sn", "1b", "1/3", "2/3", 0.1681], ["N", "1c", "2/3", "1/3", 0.416], ["N", "1c", "2/3", "1/3", 0.9226]], "relaxed_in": "r²SCAN", "starting_structure": "a calculated one from the Open Quantum Materials Database"}, "values": {"unscreened_plasma_energy_of_free_electrons_eV": 4.01, "least_unscreened_plasma_energy_over_polarisations_eV": 2.0, "polarisation_of_plasmon_and_onset": "across c", "lowest_plasmon_eV": 13.86, "interband_onset_eV": null, "reflectance_percent": {"450 nm": 50, "550 nm": 53, "633 nm": 50, "650 nm": 49}, "permittivity_at_633_nm": {"ε1": 1.9, "ε2": 17}, "dip_in_reflectance": {"wavelength_nm": 700, "reflectance_percent": 48}, "interband_ε2": {"0.5 eV": 69, "0.75 eV": 40, "1 eV": 25, "1.25 eV": 22, "1.5 eV": 18, "2 eV": 17, "3 eV": 12, "5 eV": 7.8}, "colour_CIELAB": {"L*": 77, "a*": -3, "b*": 2, "C*": 4}, "sunlight_absorbed_by_an_opaque_piece_percent": 45, "daylight_through_a_10_nm_film_percent": 27, "width_of_hyperbolic_range_eV": 0.0, "absorption_of_a_small_sphere_in_water_um2_per_um3": {"400 to 700 nm": 16, "700 to 1350 nm": 6.2}, "mean_interband_ε2_from_800_to_2500_nm": 32}, "ground_state": {"method": "r²SCAN", "program": "dft", "energy_above_hull_meV_per_atom": 52, "magnetic_order": "none"}, "notes_on_the_results": {"notes": ["The free electrons' plasma energy is 4.01 eV (4.7 across c and 2.0 along c). The plasmon is given for light polarised across c, where the crystal conducts best. That polarisation's ε₁ first rises through zero at 5.88 eV, but with an ε₂ of 5.5 that is too damped to count as a plasmon. The lowest zero that is sharp, or has little loss, is the plasmon at 13.86 eV.", "For light polarised across c, the ε₂ of the transitions between bands is already over 1 at 0.3 eV, the lowest energy that is looked at, so no onset is given. A clear window, in which it stays under 1 just above the plasmon, is looked for only where the plasmon lies under 5 eV.", "At 633 nm, by axis, ε is −2.2 + 20i across c and 10 + 9.5i along c. Depending on the polarisation, it reflects 56% across c and 37% along c, a contrast of 19 points.", "The absorption of a small sphere of it in water has no strong, clear peak between 0.5 and 5 eV, but rises to 60 μm² per μm³ by 5 eV. The sphere's plasmon needs ε₁ near −3.5 and a small ε₂.", "From 0.94 eV to 5.41 eV, ε₁ is negative for one polarisation and positive for another, and that is the widest of several such stretches. But to count as hyperbolic it has to be larger in size than ε₂ in both, and no such range is 0.05 eV wide. Within that stretch it comes nearest at 1.14 eV, where ε is −12 + 28i across c and 5.8 + 13i along c."]}, "run_times": {"this_property": ["r²SCAN single point with independent-particle optics (8 atoms, 441 k-points, 104 bands, k·p interpolation between the k-points): 59 s on 4 vCPUs (AMD EPYC)."]}}